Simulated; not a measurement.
{"formula": "Mg2SeS", "space_group": "P3m1", "property": "electric field gradients and quadrupole couplings", "method": {"name": "r²SCAN", "program": "dft", "known_error": "In our tests on 74 crystals, 83 quadrupole couplings of various elements lay typically 10% from the measured ones, and within 25% four times in five, though small ones can be far off."}, "notes": ["The gradients are for atoms at rest. Vzz is the tensor's principal value of largest size. A coupling is the size of eQVzz/h, for the isotope's tabulated quadrupole moment Q (Stone, IAEA, INDC(NDS)-0833, 2021). A site's number counts its element's sites in the structure's order.", "The remaining notes are on the crystal's structure and ground state.", "The gap in r²SCAN is typically 20 to 30% too narrow, by our tests."], "values": {"sites": {"Mg1": {"Vzz_1e21_V_per_m2": 0.37, "asymmetry": 0.0, "Vzz_axis": "along c (towards a neighbouring Se)", "isotope": "25Mg", "quadrupole_coupling_size_MHz": 1.78, "highest_NQR_line_MHz": 0.534}, "Mg2": {"Vzz_1e21_V_per_m2": -0.164, "asymmetry": 0.0, "Vzz_axis": "along c (towards a neighbouring S)", "isotope": "25Mg", "quadrupole_coupling_size_MHz": 0.791, "highest_NQR_line_MHz": 0.237}, "Se": {"Vzz_1e21_V_per_m2": 2.33, "asymmetry": 0.0}, "S": {"Vzz_1e21_V_per_m2": -1.14, "asymmetry": 0.0, "isotope": "33S", "quadrupole_coupling_size_MHz": 1.92, "highest_NQR_line_MHz": 0.959}}}, "structure": {"cell": {"a": 4.123, "c": 6.64}, "sites": [["Mg", "1a", 0, 0, 0], ["Mg", "1b", "1/3", "2/3", 0.4769], ["Se", "1a", 0, 0, 0.6111], ["S", "1b", "1/3", "2/3", 0.1073]], "relaxed_in": "r²SCAN", "starting_structure": "a calculated one from the Open Quantum Materials Database"}, "ground_state": {"method": "r²SCAN", "program": "dft", "energy_above_hull_meV_per_atom": 21, "magnetic_order": "none"}, "run_times": {"this_property": ["r²SCAN single point with electric field gradients (4 atoms, 450 k-points): 7 s on 4 vCPUs (AMD EPYC)."]}}